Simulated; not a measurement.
{"formula": "Ge7Si9", "space_group": "P1", "property": "a calculation that gave no result", "of": {"calculation": "the study of a defect", "settings": {"put": "vacancy", "on": "Si", "light": true}}, "method": {"name": "the study of a defect, for the crystal as relaxed in r²SCAN", "program": "VASP 6.6.1"}, "structure": {"cell": {"a": 7.827, "b": 7.83, "c": 11.069, "alpha": 89.99, "beta": 89.99, "gamma": 90}, "sites": [["Ge", "1a", 0, 0, 0], ["Ge", "1a", 0.0001, 0.004, 0.4937], ["Ge", "1a", 0.0028, 0.5059, 0.4951], ["Ge", "1a", 0.2485, 1, 0.6246], ["Ge", "1a", 0.2507, 0.2586, 0.7467], ["Ge", "1a", 0.4951, 0.2587, 0.3729], ["Ge", "1a", 0.4982, 0.7546, 0.8748], ["Ge", "1a", 0.4992, 0.0001, 0.4965], ["Ge", "1a", 0.502, 0.2548, 0.8774], ["Ge", "1a", 0.7468, 0.5058, 0.6237], ["Ge", "1a", 0.7507, 0.0039, 0.6263], ["Ge", "1a", 0.7504, 0.5097, 0.1217], ["Ge", "1a", 0.7522, 0.2531, 0.2472], ["Ge", "1a", 0.9972, 0.2586, 0.8746], ["Si", "1a", 0.0008, 0.751, 0.8724], ["Si", "1a", 0.0026, 0.5092, 0.9985], ["Si", "1a", 0.0035, 0.2551, 0.3702], ["Si", "1a", 0.2469, 0.2556, 0.2448], ["Si", "1a", 0.247, 0.751, 0.7492], ["Si", "1a", 0.2487, 0.5059, 0.1231], ["Si", "1a", 0.2503, 0.754, 0.2471], ["Si", "1a", 0.2521, 0.5096, 0.622], ["Si", "1a", 0.2521, 0.0039, 0.1254], ["Si", "1a", 0.4966, 0.5058, 0.0009], ["Si", "1a", 0.4966, 0.5096, 0.4977], ["Si", "1a", 0.499, 0.0035, 0.0024], ["Si", "1a", 0.499, 0.7513, 0.3705], ["Si", "1a", 0.7468, 0.0003, 0.1243], ["Si", "1a", 0.7486, 0.2559, 0.7493], ["Si", "1a", 0.7486, 0.7565, 0.2494], ["Si", "1a", 0.7522, 0.7536, 0.7515], ["Si", "1a", 0.9999, 0.7548, 0.3681]], "relaxed_in": "r²SCAN", "starting_structure": "a calculated one from the Open Quantum Materials Database"}, "ground_state": {"method": "r²SCAN", "program": "our DFT code", "energy_above_hull_meV_per_atom": 9, "magnetic_order": "none"}, "notes_on_the_results": {"notes": ["It was stopped before it finished.", "The remaining notes are on the crystal's structure and ground state.", "At its size, the gap in r²SCAN is typically 20 to 40% too narrow, by our tests, and can be under half the real one."]}, "run_times": {"this_calculation": ["Our DFT code, r²SCAN single point (32 atoms, 18 k-points): 22 s on 16 vCPUs (Intel Xeon).", "Our DFT code, HSE06 single point with band energies (32 atoms, 18 k-points, bands at 5 k-points): 8.4 min on 32 vCPUs (Intel Xeon).", "Our DFT code, r²SCAN single point with band energies (32 atoms, 36 k-points, bands at 4 k-points): 30 s on 16 vCPUs (Intel Xeon).", "Our DFT code, r²SCAN DFPT Γ-point phonons, permittivity and Born charges with their ground state, unfinished (32 atoms, 64 k-points): 5.3 h on 16 vCPUs (Intel Xeon).", "Together these used 90 vCPU-hours."]}}